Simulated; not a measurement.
{"formula": "Y4IrPd2", "space_group": "R-3m", "property": "plasma frequency and Fermi velocity", "method": {"name": "r²SCAN", "program": "The DFT code and BoltzTraP2 26.3.1", "known_error": "In our tests on 28 metals, its plasma frequencies missed the measured ones by 13% in the median and were mostly too high, most of all in the magnets Fe and FeSn, at 1.7 and 2.6 times the measured."}, "notes": ["BoltzTraP2 interpolated the bands from 144 irreducible k-points. The sums over the Fermi surface are at 300 K, without spin–orbit coupling. The plasma frequency is Drude's, unscreened. All electrons are taken to have one mean free path λ, which isn't calculated. Correlations that make electrons heavier are left out."], "values": {"plasma_frequency_eV": 3.6, "rms_fermi_velocity_1e5_m_per_s": 5.51, "resistivity_times_mean_free_path_1e-16_ohm_m2": 21.7, "lowest_plasma_frequency_eV": 3.29, "highest_plasma_frequency_eV": 3.75, "resistivity_times_mean_free_path_along_best_axis_1e-16_ohm_m2": 20.2, "resistivity_times_mean_free_path_along_worst_axis_1e-16_ohm_m2": 25.3}, "structure": {"cell": {"a": 4.868, "c": 24.16}, "sites": [["Y", "6c", 0, 0, 0.1226], ["Y", "6c", 0, 0, 0.3734], ["Ir", "3a", 0, 0, 0], ["Pd", "6c", 0, 0, 0.2496]], "relaxed_in": "r²SCAN", "starting_structure": "a calculated one from the Alexandria database"}, "ground_state": {"method": "r²SCAN", "program": "dft", "energy_above_hull_meV_per_atom": 77, "magnetic_order": "none"}, "notes_on_the_results": {"notes": ["The plasma frequency is 3.75 eV in the ab plane and 3.29 along c, with a root mean square of 3.60. On their own k-mesh, these sums have 0.39 states per eV and atom at the Fermi level.", "The resistivity times λ is 20.2 × 10⁻¹⁶ Ω m² in the ab plane and 25.3 along c, with a harmonic mean of 21.7."]}, "run_times": {"this_property": ["r²SCAN single point with band energies, 2 runs (7 atoms, 256 k-points): 17 s (bands at 58 k-points) and 18 s (bands at 144 k-points) on 4 vCPUs.", "r²SCAN single point with band energies (7 atoms, 256 k-points, bands at 320 k-points): 10 s on 16 vCPUs (AMD EPYC).", "BoltzTraP2, band interpolation and Boltzmann transport, 2 runs (7 atoms, 4 bands): 4 s (58 irreducible k-points) and 5 s (144 irreducible k-points) on 4 vCPUs (AMD EPYC).", "Together these used 5.6 vCPU-minutes."]}}